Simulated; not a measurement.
{"formula": "Sr3In2N4", "space_group": "C2/c", "property": "Bader charges", "method": {"name": "r²SCAN, with Bader's analysis of the density", "program": "our DFT code", "known_error": "In our tests on over 100 crystals, our DFT code's and VASP's mean charges of an element differed by 0.01 e in the median, and by about 0.3 e at most, in perchlorates, where our DFT code's match a calculation with all the electrons."}, "notes": ["A Bader charge is not an oxidation state: in a salt it's usually smaller, and in an alloy it also counts how the atoms share the space.", "Our own script averages the atoms' charges, and gives any maximum of the density on a bond between two like atoms of a non-metal or metalloid to those atoms.", "The remaining notes are on the crystal's structure and ground state.", "The gap in r²SCAN is typically 20 to 30% too narrow, by our tests."], "caution": "The crystal's structure or ground state is in some doubt; see the notes after the results.", "values": {"mean_charges_e": {"Sr": 1.46, "In": 1.27, "N": -1.73}, "mean_basin_volumes_Å3": {"Sr": 17.8, "In": 16.2, "N": 18.6}}, "structure": {"cell": {"a": 11.507, "b": 9.126, "c": 6.096, "beta": 90.76}, "sites": [["Sr", "4e", 0, 0.1042, 0.25], ["Sr", "8f", 0.1141, 0.3634, 0.5511], ["In", "8f", 0.2037, 0.1189, 0.8994], ["N", "8f", 0.1134, 0.3277, 0.0128], ["N", "8f", 0.1555, 0.0862, 0.5574]], "relaxed_in": "r²SCAN", "starting_structure": "a calculated one from the Alexandria database"}, "ground_state": {"method": "r²SCAN", "program": "our DFT code", "energy_above_hull_meV_per_atom": 110, "magnetic_order": "none"}, "notes_on_the_results": {"notes": ["The remaining notes are on the crystal's structure and ground state.", "Learned potentials relaxed some other structures of this formula and put them higher, and DFT didn't calculate them, so one may still be lower."]}, "run_times": {"this_property": ["Our DFT code, r²SCAN single point with Bader charges (18 atoms, 128 k-points): 17 s on 16 vCPUs (Intel Xeon)."]}}